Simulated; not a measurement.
{"formula": "Sr2ZnMoO6", "space_group": "Fm-3m", "property": "spin–orbit splittings at the band edges", "method": {"name": "r²SCAN with spin–orbit coupling", "program": "dft", "known_error": "In our tests on 11 semiconductors with no atom heavier than tellurium, r²SCAN's split-off energies were typically 5% under the measured ones (in Carrier and Wei, arXiv:cond-mat/0403409), while its gaps are usually too narrow, and its spin splittings have had only one test against measurement (Sakano et al., arXiv:1205.3005)."}, "notes": ["The bands, and so the gap, were made self-consistent with spin–orbit coupling, with no atom moved.", "The crystal has an inversion, which with time reversal keeps every level twofold, so no band's spins are split.", "The remaining notes are on the crystal's structure and ground state.", "A real form can lie above another if it is made at high pressure or temperature. DFT can also misrank two forms, as r²SCAN puts rutile above anatase, and hcp Co above bcc.", "The gap in r²SCAN is typically 20 to 30% too narrow, by our tests."], "values": {"r²SCAN_gap_without_the_coupling_eV": 2.38, "r²SCAN_gap_with_the_coupling_eV": 2.35, "valence_top_at": "L", "conduction_bottom_at": "X", "valence_spin_splitting_meV": 0, "valence_spin_splitting_coefficient_α_eV_Å": 0, "conduction_spin_splitting_meV": 0, "conduction_spin_splitting_coefficient_α_eV_Å": 0}, "measured": ["Measured on Sr2ZnMoO6 (I4/m): band gap 2.7 eV (powder, diffuse reflectance)."], "structure": {"cell": {"a": 7.927}, "sites": [["Sr", "8c", 0.25, 0.25, 0.25], ["Zn", "4a", 0, 0, 0], ["Mo", "4b", 0.5, 0.5, 0.5], ["O", "24e", 0.2594, 0, 0]], "relaxed_in": "r²SCAN", "starting_structure": "a calculated one from the Materials Project"}, "ground_state": {"method": "r²SCAN", "program": "dft", "energy_above_hull_meV_per_atom": 13, "magnetic_order": "none"}, "notes_on_the_results": {"notes": ["Without the coupling, neither edge is a threefold level that lies clear of the other bands, so no split-off energy is given.", "The remaining notes are on the crystal's structure and ground state.", "Another structure of this formula, a measured one (COD 1563082) in space group I4/m, lies 11 meV per atom below the crystal."]}, "run_times": {"this_property": ["r²SCAN+SOC single point with band energies (10 atoms, 4×4×4 k-mesh, with a search for the band edges over many further k-points): 6 s on 16 vCPUs (AMD EPYC)."]}}